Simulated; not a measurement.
{"formula": "LiSmP4O12", "space_group": "C2/c", "property": "electric field gradients and quadrupole couplings", "method": {"name": "r²SCAN", "program": "our DFT code", "known_error": "In our tests on 74 crystals, 83 quadrupole couplings of various elements lay typically 10% from the measured ones, and within 25% four times in five, though small ones can be far off."}, "notes": ["The gradients are for atoms at rest. Vzz is the tensor's principal value of largest size. A coupling is the size of eQVzz/h, for the isotope's tabulated quadrupole moment Q (Stone, IAEA, INDC(NDS)-0833, 2021). A site's number counts its element's sites in the structure's order.", "Any hyperfine field from the 4f moments of Sm is left out.", "The remaining notes are on the crystal's structure and ground state.", "Sm is calculated as trivalent, with its 4f electrons held in the core, so their moment and levels are left out. Its PAW file is pslibrary's, regenerated with an added f projector that was set by agreement with VASP.", "Sm's empty 4f level may really lie below the conduction band, and narrow the gap.", "The gap in r²SCAN is usually too narrow, unless a real 4f level lies inside it."], "structure": {"cell": {"a": 16.391, "b": 7.043, "c": 9.709, "beta": 126.25}, "sites": [["Li", "4e", 0, 0.2042, 0.25], ["Sm", "4e", 0, 0.7017, 0.25], ["P", "8f", 0.1379, 0.0554, 0.1624], ["P", "8f", 0.1476, 0.3455, 0.5967], ["O", "8f", 0.065, 0.0047, 0.2022], ["O", "8f", 0.0724, 0.408, 0.4164], ["O", "8f", 0.1138, 0.2193, 0.0475], ["O", "8f", 0.1294, 0.3858, 0.7266], ["O", "8f", 0.1585, 0.1208, 0.5844], ["O", "8f", 0.2442, 0.083, 0.3443]], "relaxed_in": "r²SCAN", "starting_structure": "a measured one from the Crystallography Open Database"}, "values": {"sites": {"Li": {"Vzz_1e21_V_per_m2": -0.146, "asymmetry": 0.3, "Vzz_axis": "along b", "isotope": "7Li", "quadrupole_coupling_size_MHz": 0.141, "highest_NQR_line_MHz": 0.071}, "Sm": {"Vzz_1e21_V_per_m2": null}, "P1": {"Vzz_1e21_V_per_m2": -6.84, "asymmetry": 0.64}, "P2": {"Vzz_1e21_V_per_m2": -7.19, "asymmetry": 0.61}, "O1": {"Vzz_1e21_V_per_m2": 8.76, "asymmetry": 0.28, "isotope": "17O", "quadrupole_coupling_size_MHz": 5.42, "highest_NQR_line_MHz": 1.6}, "O2": {"Vzz_1e21_V_per_m2": 8.63, "asymmetry": 0.17, "isotope": "17O", "quadrupole_coupling_size_MHz": 5.34, "highest_NQR_line_MHz": 1.59}, "O3": {"Vzz_1e21_V_per_m2": 8.57, "asymmetry": 0.06, "isotope": "17O", "quadrupole_coupling_size_MHz": 5.3, "highest_NQR_line_MHz": 1.59}, "O4": {"Vzz_1e21_V_per_m2": 8.12, "asymmetry": 0.24, "isotope": "17O", "quadrupole_coupling_size_MHz": 5.02, "highest_NQR_line_MHz": 1.49}, "O5": {"Vzz_1e21_V_per_m2": 13.3, "asymmetry": 0.34, "isotope": "17O", "quadrupole_coupling_size_MHz": 8.22, "highest_NQR_line_MHz": 2.41}, "O6": {"Vzz_1e21_V_per_m2": 13.7, "asymmetry": 0.33, "isotope": "17O", "quadrupole_coupling_size_MHz": 8.45, "highest_NQR_line_MHz": 2.48}}}, "ground_state": {"method": "r²SCAN", "program": "our DFT code", "energy_above_hull_meV_per_atom": 0, "magnetic_order_without_4f_moments": "none"}, "notes_on_the_results": {"notes": ["In 10²¹ V/m², Vzz comes out as −5.62 (asymmetry 0.62) at Sm. That isn't given as a value, since the 4f electrons are frozen as a round shell, which leaves out their own gradient."]}, "run_times": {"this_property": ["Our DFT code, r²SCAN single point with electric field gradients (36 atoms, 96 k-points): 16 s on 16 vCPUs (AMD EPYC)."]}}